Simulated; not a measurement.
{"formula": "Al4(P2S6)3", "space_group": "C2", "property": "Seebeck coefficient against doping and temperature", "of": {"carriers": "holes"}, "method": {"name": "Boltzmann equation at a constant relaxation time, on r²SCAN's bands with spin–orbit coupling and without rVV10", "program": "The DFT code and BoltzTraP2 26.3.1", "known_error": "In our only tests with gaps over 1 eV in r²SCAN, on three oxides and TiCoSb, whose gaps reach 2.2 eV, it fell short of all 14 measured coefficients, typically by a third. Our checks add no k-points between the lines that a note describes, so a value can occasionally be off by several times what they show, above all where many bands cross near an edge, as in a supercell."}, "notes": ["Each mass is that of one parabolic band with as many holes and the same conductivity or Seebeck coefficient.", "The values without an axis are for grains of all orientations side by side. In so low a symmetry the axes are the conductivity's principal ones, which are found anew at each doping and temperature.", "While one sign of carrier conducts, the coefficient depends on how the relaxation time changes with energy, and not on its length. The second set of values has scattering in proportion to the density of states, which in doped crystals missed measurements by more, nearly always falling short, and sometimes had the wrong sign.", "The highest power factor is sought among the dopings of 10¹⁷ to 10²¹ per cm³ that give the coefficient the carriers' own sign, and leave the Fermi level within 0.5 eV of the gap.", "Doping only moves the Fermi level in the static crystal's bands, which is crude at 10²¹ per cm³. Phonon drag and polarons are left out, and whether the crystal can be so doped or so heated isn't calculated.", "The remaining notes are on the crystal's structure and ground state.", "The gap in r²SCAN+rVV10 is typically 20 to 30% too narrow, by our tests."], "structure": {"cell": {"a": 17.579, "b": 10.152, "c": 6.72, "beta": 106.93}, "sites": [["Al", "2a", 0, 0, 0], ["Al", "2a", 0, 0.3489, 0], ["Al", "4c", 0.1741, 0.5222, 0.0011], ["P", "4c", 0.015, 0.6827, 0.1686], ["P", "4c", 0.1462, 0.1757, 0.8327], ["P", "4c", 0.1881, 0.1874, 0.1693], ["S", "4c", 0.08, 0.8466, 0.2535], ["S", "4c", 0.0773, 0.0158, 0.7556], ["S", "4c", 0.0784, 0.1773, 0.2327], ["S", "4c", 0.0853, 0.5127, 0.2326], ["S", "4c", 0.087, 0.6712, 0.7557], ["S", "4c", 0.0859, 0.3555, 0.7675], ["S", "4c", 0.246, 0.3584, 0.2469], ["S", "4c", 0.2467, 0.1782, 0.7478], ["S", "4c", 0.2485, 0.5214, 0.7483]], "relaxed_in": "r²SCAN+rVV10", "starting_structure": "a calculated one from the Materials Project"}, "values": {"net_doping_per_cm3": [1e+18, 1e+19, 1e+20, 1e+21], "seebeck_coefficient_microvolt_per_K": {"300 K": [636, 438, 248, 99], "600 K": [737, 539, 342, 157], "900 K": [779, 581, 383, 188]}, "seebeck_coefficient_with_scattering_by_density_of_states_microvolt_per_K": {"300 K": [559, 362, 173, 28], "600 K": [663, 465, 269, 93], "900 K": [724, 526, 329, 143]}, "seebeck_coefficient_by_axis_microvolt_per_K": {"best conducting": {"300 K": [637, 439, 248, 94], "600 K": [731, 533, 336, 149], "900 K": [772, 574, 376, 180]}, "second": {"300 K": [635, 437, 248, 106], "600 K": [742, 544, 348, 164], "900 K": [785, 586, 388, 194]}, "third": {"300 K": [642, 445, 256, 107], "600 K": [754, 556, 360, 178], "900 K": [800, 601, 404, 210]}}, "conductivity_over_relaxation_time_1e18_per_ohm_m_s": {"300 K": [0.02, 0.2, 1.9, 14], "600 K": [0.013, 0.13, 1.3, 11], "900 K": [0.0094, 0.094, 0.93, 8.2]}, "conductivity_over_relaxation_time_by_axis_1e18_per_ohm_m_s": {"best conducting": {"300 K": [0.031, 0.31, 3.0, 22], "600 K": [0.02, 0.2, 1.9, 16], "900 K": [0.014, 0.14, 1.4, 12]}, "second": {"300 K": [0.027, 0.27, 2.6, 19], "600 K": [0.018, 0.18, 1.8, 15], "900 K": [0.013, 0.13, 1.3, 12]}, "third": {"300 K": [0.0017, 0.017, 0.16, 1.3], "600 K": [0.0012, 0.012, 0.12, 1.1], "900 K": [0.00098, 0.0098, 0.097, 0.89]}}, "fermi_level_below_the_valence_band_top_eV": {"300 K": [-0.12, -0.06, 0.0, 0.09], "600 K": [-0.32, -0.2, -0.08, 0.06], "900 K": [-0.55, -0.37, -0.19, 0.01]}, "conductivity_mass_in_electron_masses": {"300 K": [1.4, 1.4, 1.5, 2.0], "600 K": [2.2, 2.2, 2.2, 2.6], "900 K": [3.0, 3.0, 3.0, 3.4]}, "seebeck_mass_in_electron_masses": {"300 K": [3.0, 3.0, 3.1, 3.6], "600 K": [3.3, 3.3, 3.3, 3.3], "900 K": [3.0, 3.0, 3.0, 2.9]}, "highest_power_factor_over_relaxation_time_1e10_W_per_m_K2_s": {"300 K": 15, "600 K": 27, "900 K": 29}, "doping_at_that_power_factor_per_cm3": {"300 K": 5e+20, "600 K": 8e+20, "900 K": 1e+21}, "seebeck_coefficient_at_that_power_factor_microvolt_per_K": {"300 K": 140, "600 K": 178, "900 K": 191}, "gap_of_these_bands_eV": 2.56}, "ground_state": {"method": "r²SCAN+rVV10", "program": "dft", "energy_above_hull_meV_per_atom": 0, "magnetic_order": "none"}, "notes_on_the_results": {"notes": ["The bands have a gap of 2.56 eV, against a gap of 2.57 eV without spin–orbit coupling.", "Within 0.3 eV of their top, the valence bands have maxima at a point near k = (0, 0, 0.32) (2 valleys, in one spin–orbit branch), at the zone-boundary point k = (0, 0, 0.5) (one valley, in one spin–orbit branch, 0.01 eV lower), at the zone-boundary point k = (0, 0, 0.5) (one valley, 0.03 eV lower), at Γ (one valley, 0.05 eV lower) and further off at other points. Here k is in the reciprocal axes of the conventional cell. Valleys with a barrier of under 15 meV between them count as one. Where the coupling parts the spins, a valley that is named for a point may lie beside it. Where two bands cross, the interpolation can make the crossing look like a valley.", "The sums count the calculated bands' states within 1.2 eV of the band edges, with BoltzTraP2's limit on the Fermi function's argument (fd._FD_XMAX) set to 60. For the second set, our script finds the mean squared velocity at each energy in bins of 0.005 meV, on up to eight randomly shifted k-meshes.", "BoltzTraP2 interpolated the bands from 3,080 k-points that symmetry leaves distinct, and misses further points near the edges by about 1 meV. The crystal's lattice planes lie up to 8.7 Å apart, so each k-point near a band edge was put on a line of 16 across the zone, at right angles to those planes. As a check, the sums were repeated with lines of half as many, with other random shifts. That changes the given tables of Seebeck coefficients and conductivities by 2% or less, with a coefficient's size taken as at least 86 μV/K and at most 500."]}, "run_times": {"this_property": ["r²SCAN single point (28 atoms, 24 k-points): 21 s on 4 vCPUs (AMD EPYC).", "r²SCAN single point (28 atoms, 60 k-points): 12 s on 16 vCPUs (AMD EPYC).", "r²SCAN single point with band energies, 2 runs (28 atoms, 24 k-points): 12 s (bands at 17 k-points) and 31 s (bands at 67 k-points) on 16 vCPUs (AMD EPYC).", "r²SCAN+SOC single point with band energies, 3 runs (28 atoms, 24 k-points): from 37 s (bands at 21 k-points) to 2.9 min (bands at 132 k-points) on 16 vCPUs (AMD EPYC), summing to 5.8 min.", "r²SCAN+SOC single point with band energies, 12 runs (28 atoms, 24 k-points): from 4.8 min (bands at 238 k-points) to 19 min (bands at 239 k-points) on 16 vCPUs (Intel Xeon), summing to 2.0 h.", "BoltzTraP2, band interpolation and Boltzmann transport, 2 runs (28 atoms, 40 bands): 23 s (1,464 irreducible k-points) and 47 s (3,080 irreducible k-points) on 4 vCPUs (AMD EPYC).", "BoltzTraP2, band interpolation and search for valleys (28 atoms, 40 bands, 227 irreducible k-points): 2 s on 4 vCPUs (Intel Xeon).", "Together these used 34 vCPU-hours."]}}